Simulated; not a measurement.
{"material": "amorphous SiO₂/largely crystalline HfO₂ with an oxide layer of 75% Li and 25% Sr", "family": "dipole layers between amorphous silica and largely crystalline hafnia", "design": {"dopant": "Sr", "codopant": "Li", "share": 75}, "added_cations_1e14_per_cm2": {"Li": 5.44, "Sr": 1.81}, "method": "Learned potentials made this structure. NEP89 quenched the two films, and PET-MAD relaxed them, and then, with every mass set to 25 u, melted the middle of the stack at 5000 K, held it at 3200 K for 4.5 ps, cooled it to 1400 K in 9 ps and then to 100 K, and relaxed it. r²SCAN at 500 eV (PAW, Γ point, dipole correction) then relaxed it for up to 12 steps, towards 0.12 eV/Å. Atoms tagged 0 stayed where the potentials put them, and those tagged 2 moved as one body. The undoped stacks' and crystalline oxides' values were calculated beforehand in the DFT code, with the same PAW files. A threshold shift is the vacuum step of a blank, which is the same stack with a layer of HfO₂, less this stack's.", "check_against_measurements": "This method missed its check: for six elements, differences between mean shifts were 0.32 V off, where 0.25 was allowed and predicting no change gives 0.44. That supports a large change's direction, and not its size. The other quantities are unchecked. No measured shift was compared for Li. Measured with Sr alone, in other stacks: the most negative of five caps of unknown dose (Kirsch et al., Applied Physics Letters, 2008), whose shifts were 0.25 to 0.6 V in size (Sivasubramani et al., VLSI Symposium 2007).", "limits": "There is no silicon channel, gate metal or fixed charge, and the layer was put at the interface by hand. The potentials have no explicit long-range electrostatics. PET-MAD's energies favour large dipoles more than r²SCAN's do, so it probably exaggerates differences between layers. The slab's free faces can set its gap. The melt's height is fixed by an assumed volume for each oxide, which the added thickness mostly repeats.", "note": "This is one small glass. Its step scatters from glass to glass by 0.6 to 1.2 V, depending on the layer, so only the mean of many is a prediction. A state's shares are as the DFT code divides it among the atoms, and another division would give other shares.", "zero_of_the_shifts": "The blank only adds HfO₂ to HfO₂, which should shift nothing, yet its vacuum step lies 0.26 ± 0.05 V from that of the stack with no layer, for an unknown cause. So the zero of these shifts is unsure by about that much, and those from the blank were mostly more negative than the measured ones.", "threshold_shift_of_all_cells_V": {"mean": -1.035, "standard_error": 0.076, "cells": 128, "mean_from_the_stack_with_no_layer": -0.77}, "r2SCAN": {"vacuum_step_hafnia_less_silica_eV": -1.098, "slab_gap_eV": 3.912, "highest_filled_state_shares": {"O": 0.93, "Si": 0.03, "Hf": 0.0, "Li": 0.03, "Sr": 0.01}, "lowest_empty_state_shares": {"O": 0.4, "Si": 0.0, "Hf": 0.6, "Li": 0.0, "Sr": 0.0}, "threshold_shift_V": -0.192, "largest_force_left_eV_per_angstrom": 0.093, "dopants": {"Li": {"effective_coordination_number": 2.73, "oxygen_bond_angstrom": 1.924, "share_of_its_oxygens_on_Si": 0.69, "share_of_its_oxygens_on_Hf": 0.44}, "Sr": {"effective_coordination_number": 4.25, "oxygen_bond_angstrom": 2.536, "share_of_its_oxygens_on_Si": 0.5, "share_of_its_oxygens_on_Hf": 0.5}}, "Si_O_Si_bridges": 44, "oxygens_on_one_Si": 8, "O_O_bonds": 0}, "structure_from_the_learned_potentials": {"cell_angstrom": [10.5, 10.5, 28.0], "elements": "O O O Si O Si Si Si Si O O O Si O O Si O O Si O Si O O Si O Si O Si O Si O O O O O Si O O Si O Si O O O O O O Si O O O O O O O Si O Si Si Si Si O Si O O O O O Si O O O O Hf O Hf Hf O O O O O O O O O Hf Hf O O O Hf O Hf O O O O Hf O Hf O O O Hf O Hf Hf O O O O Hf Hf Hf O Hf Hf O Hf O O O Hf Hf Hf O O O Hf O Hf O O O O O O O O Hf O O O O Li Li O Sr Sr O Li O O Li Li Li", "tags": "1010011110010111110000110000100011111101010100100001000111101011010101002212212212222111212111222221221121112122122111121111221212211121211112221111111111111", "positions_angstrom": [[3.094, 5.307, 10.094], [8.64, 5.703, 7.633], [2.446, 9.831, 9.208], [5.654, 4.928, 6.824], [6.681, 10.021, 8.933], [6.166, 1.04, 9.316], [4.169, 6.322, 10.722], [0.707, 7.187, 11.708], [1.724, 4.844, 9.343], [6.353, 4.644, 8.27], [8.553, 8.902, 7.515], [3.767, 6.831, 12.225], [1.719, 0.686, 8.614], [10.096, 0.409, 12.474], [5.46, 5.147, 13.642], [9.436, 9.775, 11.62], [5.103, 0.861, 10.535], [9.423, 3.08, 11.753], [2.967, 1.622, 6.045], [2.766, 3.223, 5.734], [8.082, 9.222, 9.012], [2.188, 3.916, 8.103], [7.749, 7.904, 9.965], [0.217, 4.141, 11.846], [8.873, 7.211, 5.486], [7.969, 4.474, 8.48], [9.904, 9.843, 5.474], [2.728, 4.519, 6.688], [10.362, 5.762, 11.778], [0.227, 0.651, 6.015], [0.451, 7.987, 6.856], [4.494, 1.259, 5.552], [6.958, 3.735, 12.12], [9.136, 10.095, 9.961], [7.528, 6.476, 12.356], [2.773, 8.297, 9.47], [8.322, 4.452, 10.006], [5.812, 8.348, 11.817], [8.563, 2.838, 6.092], [1.083, 1.417, 9.842], [8.208, 5.837, 6.062], [7.396, 1.979, 10.059], [2.876, 1.287, 7.639], [3.152, 1.694, 12.15], [8.455, 3.114, 7.706], [5.592, 3.574, 5.958], [5.577, 5.562, 10.923], [9.53, 8.482, 6.302], [0.432, 0.506, 7.631], [6.58, 5.996, 6.015], [1.726, 0.815, 5.353], [1.73, 7.599, 10.514], [4.114, 5.325, 6.949], [0.811, 6.047, 8.642], [7.326, 1.817, 5.677], [7.319, 7.917, 11.547], [3.553, 9.553, 11.93], [4.258, 0.579, 11.978], [4.384, 8.3, 12.57], [1.43, 6.865, 7.39], [7.986, 3.212, 11.01], [1.761, 5.754, 6.239], [6.349, 5.244, 12.348], [0.912, 3.974, 10.39], [8.563, 4.352, 5.407], [4.678, 8.356, 14.154], [5.712, 1.647, 7.791], [4.245, 7.72, 9.889], [5.797, 2.002, 6.22], [7.98, 9.271, 12.239], [2.737, 7.598, 8.02], [9.898, 2.016, 5.711], [8.207, 3.144, 20.834], [9.681, 10.143, 22.218], [7.829, 9.75, 15.264], [9.683, 3.143, 22.218], [1.844, 8.393, 21.115], [9.418, 2.767, 17.172], [0.477, 4.891, 22.586], [2.957, 6.643, 20.83], [6.714, 3.371, 16.716], [5.678, 6.645, 20.637], [8.536, 1.394, 22.647], [3.285, 4.893, 22.645], [8.205, 6.646, 20.834], [1.054, 3.742, 13.142], [2.878, 5.274, 17.201], [2.911, 1.833, 17.328], [0.476, 8.394, 22.589], [6.787, 4.828, 18.98], [5.677, 10.143, 20.637], [5.759, 10.316, 18.509], [7.591, 6.641, 16.87], [0.244, 6.763, 18.622], [0.43, 3.142, 20.63], [5.725, 1.393, 22.594], [2.959, 3.143, 20.83], [8.536, 8.395, 22.647], [4.431, 3.142, 22.22], [4.05, 3.664, 17.69], [7.094, 1.394, 21.122], [3.284, 1.394, 22.644], [5.208, 9.848, 16.691], [3.512, 1.602, 15.463], [7.096, 4.894, 21.12], [5.111, 0.411, 13.396], [6.207, 6.656, 18.338], [0.785, 9.998, 18.286], [0.428, 10.142, 20.631], [2.303, 9.127, 15.046], [0.428, 6.644, 20.632], [8.537, 4.896, 22.646], [8.827, 8.507, 16.336], [7.092, 8.394, 21.124], [1.846, 4.891, 21.115], [9.962, 7.516, 15.095], [1.506, 7.385, 15.031], [3.996, 10.132, 15.158], [4.456, 6.455, 17.57], [4.428, 10.143, 22.221], [1.299, 1.528, 18.858], [9.613, 5.087, 18.298], [1.676, 4.97, 18.983], [8.34, 4.503, 16.718], [1.845, 1.394, 21.114], [9.681, 6.644, 22.218], [2.444, 10.387, 17.295], [5.725, 4.892, 22.591], [1.598, 3.443, 16.835], [4.428, 6.642, 22.221], [5.68, 3.142, 20.636], [5.817, 3.04, 18.42], [9.59, 8.31, 18.292], [10.162, 10.1, 16.639], [3.283, 8.393, 22.643], [1.623, 8.333, 19.054], [0.476, 1.394, 22.586], [6.983, 1.33, 18.913], [1.313, 6.643, 16.973], [9.177, 4.616, 15.013], [0.294, 3.36, 18.424], [2.956, 10.143, 20.831], [8.205, 10.144, 20.834], [5.724, 8.393, 22.596], [2.848, 5.697, 15.224], [4.592, 6.436, 14.624], [9.831, 1.338, 9.358], [10.091, 8.311, 11.579], [9.326, 1.106, 14.931], [3.508, 3.463, 13.715], [6.683, 8.511, 18.944], [1.336, 1.308, 11.674], [4.45, 1.358, 18.579], [1.429, 7.196, 13.114], [0.475, 4.144, 14.887], [9.078, 6.141, 13.889], [6.704, 9.734, 13.738]]}, "structure_after_r2SCAN": {"cell_angstrom": [10.5, 10.5, 28.0], "elements": "O O O Si O Si Si Si Si O O O Si O O Si O O Si O Si O O Si O Si O Si O Si O O O O O Si O O Si O Si O O O O O O Si O O O O O O O Si O Si Si Si Si O Si O O O O O Si O O O O Hf O Hf Hf O O O O O O O O O Hf Hf O O O Hf O Hf O O O O Hf O Hf O O O Hf O Hf Hf O O O O Hf Hf Hf O Hf Hf O Hf O O O Hf Hf Hf O O O Hf O Hf O O O O O O O O Hf O O O O Li Li O Sr Sr O Li O O Li Li Li", "tags": "1010011110010111110000110000100011111101010100100001000111101011010101002212212212222111212111222221221121112122122111121111221212211121211112221111111111111", "positions_angstrom": [[2.996, 5.354, 10.231], [8.64, 5.703, 7.633], [2.477, 9.857, 9.162], [5.654, 4.928, 6.824], [6.681, 10.021, 8.933], [6.163, 1.056, 9.285], [4.103, 6.417, 10.782], [0.624, 7.203, 11.589], [1.704, 4.834, 9.351], [6.353, 4.644, 8.27], [8.553, 8.902, 7.515], [3.728, 7.046, 12.244], [1.719, 0.686, 8.614], [10.113, 0.533, 12.346], [5.517, 5.401, 13.68], [9.432, 9.858, 11.574], [5.026, 0.978, 10.415], [9.324, 3.139, 11.802], [2.967, 1.622, 6.045], [2.766, 3.223, 5.734], [8.082, 9.222, 9.012], [2.188, 3.916, 8.103], [7.748, 7.918, 9.949], [0.111, 4.217, 11.769], [8.873, 7.211, 5.486], [7.969, 4.474, 8.48], [9.904, 9.843, 5.474], [2.728, 4.519, 6.688], [10.247, 5.813, 11.524], [0.227, 0.651, 6.015], [0.451, 7.987, 6.856], [4.494, 1.259, 5.552], [6.888, 3.844, 12.111], [9.155, 10.112, 9.909], [7.536, 6.608, 12.303], [2.762, 8.333, 9.442], [8.294, 4.471, 10.009], [5.784, 8.468, 11.75], [8.563, 2.838, 6.092], [1.079, 1.417, 9.832], [8.208, 5.837, 6.062], [7.368, 1.996, 10.084], [2.876, 1.287, 7.639], [3.101, 1.901, 12.027], [8.455, 3.114, 7.706], [5.592, 3.574, 5.958], [5.493, 5.632, 10.98], [9.53, 8.482, 6.302], [0.432, 0.506, 7.631], [6.58, 5.996, 6.015], [1.726, 0.815, 5.353], [1.661, 7.701, 10.459], [4.114, 5.325, 6.949], [0.811, 6.047, 8.642], [7.326, 1.817, 5.677], [7.288, 8.038, 11.513], [3.55, 9.735, 11.813], [4.2, 0.781, 11.851], [4.376, 8.528, 12.537], [1.43, 6.865, 7.39], [7.903, 3.257, 11.015], [1.761, 5.754, 6.239], [6.362, 5.39, 12.365], [0.839, 3.936, 10.342], [8.563, 4.352, 5.407], [4.64, 8.686, 14.113], [5.712, 1.647, 7.791], [4.217, 7.749, 9.87], [5.797, 2.002, 6.22], [7.95, 9.409, 12.164], [2.737, 7.598, 8.02], [9.898, 2.016, 5.711], [8.316, 3.89, 20.471], [9.79, 10.889, 21.855], [7.906, 10.475, 14.993], [9.791, 3.889, 21.855], [1.952, 9.138, 20.752], [9.468, 3.463, 16.935], [0.586, 5.637, 22.223], [3.065, 7.388, 20.468], [6.8, 4.068, 16.38], [5.786, 7.39, 20.274], [8.644, 2.14, 22.284], [3.393, 5.639, 22.282], [8.314, 7.392, 20.471], [0.947, 3.873, 13.079], [2.999, 5.93, 16.894], [3.022, 2.517, 16.975], [0.585, 9.139, 22.226], [6.9, 5.564, 18.61], [5.785, 10.889, 20.274], [5.909, 11.023, 18.156], [7.71, 7.351, 16.531], [0.372, 7.492, 18.269], [0.539, 3.888, 20.267], [5.834, 2.138, 22.23], [3.068, 3.889, 20.467], [8.645, 9.141, 22.284], [4.539, 3.888, 21.858], [4.136, 4.315, 17.348], [7.203, 2.14, 20.759], [3.392, 2.14, 22.281], [5.24, 10.36, 16.447], [3.634, 2.178, 15.144], [7.204, 5.64, 20.757], [5.102, 0.689, 13.226], [6.32, 7.391, 17.97], [0.889, 10.707, 17.912], [0.536, 10.888, 20.268], [2.234, 9.694, 14.533], [0.537, 7.389, 20.269], [8.646, 5.642, 22.283], [8.925, 9.233, 16.024], [7.201, 9.14, 20.761], [1.955, 5.637, 20.752], [10.04, 8.193, 14.81], [1.548, 7.918, 14.714], [3.932, 10.632, 14.982], [4.61, 7.097, 17.141], [4.536, 10.888, 21.858], [1.442, 2.214, 18.495], [9.755, 5.827, 17.922], [1.781, 5.693, 18.642], [8.426, 5.198, 16.412], [1.953, 2.139, 20.751], [9.79, 7.389, 21.855], [2.536, 11.035, 16.834], [5.834, 5.638, 22.228], [1.674, 4.098, 16.501], [4.537, 7.388, 21.858], [5.789, 3.888, 20.273], [5.92, 3.75, 18.072], [9.728, 9.046, 17.964], [10.262, 10.826, 16.289], [3.392, 9.139, 22.28], [1.756, 9.072, 18.7], [0.585, 2.14, 22.223], [7.106, 2.075, 18.56], [1.511, 7.403, 16.667], [9.303, 5.245, 14.734], [0.39, 4.067, 18.089], [3.064, 10.889, 20.468], [8.314, 10.89, 20.471], [5.833, 9.139, 22.233], [2.899, 6.183, 14.96], [4.728, 6.796, 14.629], [9.843, 1.351, 9.322], [10.042, 8.368, 11.631], [9.466, 1.801, 14.51], [3.453, 3.892, 13.403], [6.838, 9.231, 18.607], [1.328, 1.364, 11.635], [4.57, 2.03, 18.2], [1.291, 7.025, 13.006], [0.623, 4.754, 14.717], [9.215, 6.72, 13.632], [6.717, 10.187, 13.608]]}, "run_times": ["melt and quench of 2 cells with the learned potential PET-MAD, 64 runs (157 atoms): 3,216 to 5,076 s each on 4 vCPUs (AMD EPYC).", "r²SCAN relaxation, 128 runs (157 atoms): 80 to 782 s each on 16 vCPUs (AMD EPYC, Intel Xeon).", "HSE06 single point, 4 runs (157 atoms): 375 to 654 s each on 16 vCPUs (AMD EPYC)."]}